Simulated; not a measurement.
{"material": "amorphous Al₆₈P₁₄Si₁₁B₇ oxide", "family": "silicate glasses and oxynitrides", "design": {"base": "Al", "second": "Si", "second_percent": 11, "third": "B", "third_percent": 7, "fourth": "P", "fourth_percent": 14, "nitrogen": 0}, "nominal_atomic_percent": {"Al": 25.23, "B": 2.6, "O": 62.89, "P": 5.19, "Si": 4.08}, "method": "One cell of this glass, which learned potentials quenched from the melt and DFT then relaxed. One cell's values scatter about the glass's. Springs kept the hot anions from pairing. So fast a quench leaves more disorder than a real glass has, and the composition may really crystallise or unmix. VASP then calculated the cells in r²SCAN+rVV10 at one k-point, without spin. A cell counts as relaxed if no force is over 0.15 eV/Å. A learned potential proposes how the ions follow a strain or a field, and directions in which it slides are pinned. That can leave one cell's modulus a fifth too high. The moduli are Voigt's averages, an upper bound. Neighbours are counted within 1.32 times the cation's usual distance to its three nearest anions, and their means are over the cations. The mean bond length averages each kind of bond's median. The formation energy is from the elements' crystals and molecules, whose runs had their own cutoff and k-meshes, with no correction. The electrons' responses are plain r²SCAN's. The spectrum is of independent electrons on a finer mesh, with the empty bands raised by HSE06's shift. Tauc's line is fitted where α is 30,000 to 200,000 per cm, and no gap is given where it ends well below the cells' lowest transitions. The index is at 633 nm, from ε∞ in a finite field, with that spectrum's dispersion.", "check_against_measurements": {"summary": "Against measurements on dense films and bulk glasses of oxides and oxynitrides, this method's mean error, and its root-mean-square error in a change, were: density 1% low and 5% (45 cases); Young's modulus 18% low and 21% (29 cases); index 1% high and 3% (34 cases); dielectric constant κ 3% low and 37% (76 cases); Tauc gap 13% low and 23% (31 cases, and 1 with no value). Over amorphous materials of all sorts, they were 1% high and 2% for 50 bond lengths, and 1% high and 13% for 53 coordination numbers. No formation energy or thermal conductivity was compared.", "properties": {"density": {"bar": "met", "least_change_taken_as_resolved": "12%"}, "Young's modulus": {"bar": "missed, with an error in a change of 21% (23% among films), against a bar of 11% and 64% for predicting no change", "least_change_taken_as_resolved": "26%"}, "refractive index": {"bar": "missed, with an error in a change of 4.1% among films, against a bar of 3.5% and 19% for predicting no change", "least_change_taken_as_resolved": "7%"}, "dielectric constant κ": {"bar": "missed, with an error in a change of 37% (45% among films), against a bar of 15% and 90% for predicting no change", "least_change_taken_as_resolved": "57%"}, "Tauc gap": {"bar": "missed, with an error in a change of 23%, against a bar of 9% and 39% for predicting no change", "least_change_taken_as_resolved": "26%"}, "mean bond length": {"bar": "missed, with an error in a change of 2.7% among films, against a bar of 2% and 22% for predicting no change", "least_change_taken_as_resolved": "4%"}, "mean coordination number": {"bar": "missed, with an error in a change of 13% (15% among films), against a bar of 10% and 69% for predicting no change", "least_change_taken_as_resolved": "17%"}}}, "atoms_in_the_cell": {"Al": 24, "B": 3, "O": 61, "P": 5, "Si": 4}, "density_g_per_cm3": 2.538, "youngs_modulus_gpa": 82.69, "mean_coordination": 4.167, "mean_bond_length_angstrom": 1.716, "formation_energy_ev_per_atom": -2.994, "static_dielectric_constant": 5.357, "refractive_index": 1.543, "tauc_gap_ev": 6.344, "bulk_modulus_gpa": 49.815, "shear_modulus_gpa": 33.797, "electronic_dielectric_constant": 2.352, "hse06_gap_between_levels_at_gamma_ev": 4.914, "failures": [], "structure_from_the_learned_potential": {"cubic_cell_side_angstrom": 10.8, "positions_angstrom": {"Al": [[8.519, 6.866, 3.968], [0.992, 5.257, 8.332], [9.232, 3.638, 10.115], [6.604, 7.825, 9.4], [4.635, 9.351, 8.462], [10.798, 1.14, 0.08], [7.454, 9.968, 7.56], [9.431, 10.144, 2.163], [5.486, 1.555, 7.328], [1.898, 10.563, 9.342], [5.838, 2.355, 10.22], [9.649, 3.513, 7.374], [4.039, 4.138, 9.022], [4.293, 4.802, 1.351], [4.905, 10.47, 0.06], [1.654, 7.829, 8.073], [3.166, 10.202, 3.337], [7.854, 10.351, 10.468], [1.555, 2.338, 8.012], [0.724, 3.049, 5.014], [6.883, 4.922, 0.037], [3.499, 7.005, 4.279], [1.675, 6.462, 0.305], [9.817, 2.429, 2.368]], "B": [[9.042, 1.1, 8.74], [7.485, 3.05, 5.962], [4.889, 8.68, 2.407]], "O": [[5.547, 1.627, 2.903], [1.668, 9.692, 2.662], [7.983, 9.886, 1.278], [7.701, 8.452, 3.857], [1.285, 10.414, 0.253], [6.863, 2.528, 7.038], [3.424, 8.075, 7.834], [8.795, 5.116, 0.338], [1.008, 6.517, 6.958], [9.332, 0.464, 9.951], [5.801, 7.738, 2.124], [4.541, 1.59, 5.867], [3.156, 1.045, 2.676], [2.012, 8.114, 0.778], [4.317, 5.905, 3.113], [7.779, 9.129, 9.111], [3.643, 10.488, 9.487], [6.978, 6.015, 4.004], [6.405, 0.603, 10.254], [10.186, 4.63, 8.673], [8.518, 0.513, 7.699], [0.858, 4.758, 5.078], [0.253, 5.818, 1.067], [9.014, 6.656, 2.279], [2.951, 10.654, 5.049], [5.809, 7.886, 7.759], [2.25, 3.924, 8.523], [9.29, 2.438, 8.725], [0.355, 2.811, 6.814], [8.566, 3.861, 6.126], [6.099, 5.194, 1.62], [10.568, 2.26, 3.908], [4.576, 9.823, 1.721], [4.384, 6.767, 5.733], [4.402, 5.553, 8.099], [3.863, 3.351, 2.226], [7.396, 3.293, 10.298], [5.372, 8.899, 10.066], [5.014, 4.038, 10.563], [10.276, 2.807, 0.445], [6.813, 6.237, 9.8], [9.397, 10.201, 3.956], [4.054, 8.6, 3.548], [10.498, 8.873, 1.459], [9.67, 4.279, 2.533], [7.033, 0.095, 4.273], [4.532, 1.514, 0.641], [10.353, 0.756, 1.727], [4.799, 2.473, 8.699], [9.931, 6.801, 4.979], [1.8, 7.133, 4.497], [8.038, 9.42, 6.034], [2.516, 1.088, 7.2], [3.048, 5.507, 0.455], [8.108, 1.875, 2.438], [1.112, 1.376, 9.406], [1.124, 9.392, 8.388], [1.409, 6.607, 9.366], [7.052, 2.744, 4.696], [5.735, 10.568, 7.617], [2.358, 2.355, 5.056]], "P": [[4.253, 1.907, 2.134], [3.069, 1.214, 5.741], [1.152, 9.249, 1.317], [9.672, 5.466, 1.61], [8.071, 9.744, 4.55]], "Si": [[7.052, 1.627, 3.571], [0.639, 6.313, 5.266], [5.921, 6.256, 2.861], [4.551, 6.913, 7.29]]}}, "structure_relaxed_by_dft": {"cubic_cell_side_angstrom": 10.796, "positions_angstrom": {"Al": [[8.516, 6.865, 3.963], [1.0, 5.26, 8.326], [9.229, 3.637, 10.117], [6.599, 7.818, 9.399], [4.624, 9.346, 8.455], [0.005, 1.143, 0.088], [7.44, 9.958, 7.559], [9.427, 10.144, 2.16], [5.476, 1.553, 7.327], [1.893, 10.559, 9.348], [5.839, 2.344, 10.214], [9.65, 3.524, 7.374], [4.039, 4.135, 9.022], [4.289, 4.801, 1.352], [4.911, 10.463, 0.057], [1.649, 7.832, 8.068], [3.17, 10.194, 3.341], [7.86, 10.344, 10.464], [1.556, 2.336, 8.015], [0.715, 3.039, 5.017], [6.867, 4.906, 0.033], [3.503, 6.997, 4.269], [1.674, 6.464, 0.298], [9.812, 2.438, 2.366]], "B": [[9.036, 1.106, 8.743], [7.474, 3.066, 5.966], [4.904, 8.672, 2.401]], "O": [[5.541, 1.638, 2.913], [1.677, 9.675, 2.66], [7.977, 9.879, 1.28], [7.679, 8.446, 3.877], [1.282, 10.417, 0.262], [6.847, 2.531, 7.036], [3.42, 8.072, 7.826], [8.785, 5.107, 0.344], [1.01, 6.519, 6.953], [9.337, 0.468, 9.956], [5.811, 7.72, 2.118], [4.531, 1.598, 5.865], [3.165, 1.033, 2.664], [2.004, 8.117, 0.765], [4.315, 5.894, 3.101], [7.777, 9.123, 9.112], [3.637, 10.481, 9.492], [6.983, 6.001, 4.006], [6.413, 0.595, 10.239], [10.192, 4.634, 8.678], [8.491, 0.512, 7.716], [0.848, 4.747, 5.092], [0.244, 5.837, 1.055], [9.006, 6.658, 2.273], [2.965, 10.646, 5.049], [5.809, 7.884, 7.756], [2.249, 3.921, 8.524], [9.284, 2.446, 8.722], [0.353, 2.8, 6.816], [8.551, 3.889, 6.143], [6.098, 5.177, 1.619], [10.537, 2.265, 3.916], [4.601, 9.821, 1.718], [4.391, 6.769, 5.721], [4.394, 5.548, 8.096], [3.862, 3.344, 2.209], [7.396, 3.281, 10.294], [5.364, 8.889, 10.06], [5.023, 4.038, 10.556], [10.276, 2.809, 0.452], [6.814, 6.234, 9.808], [9.397, 10.172, 3.949], [4.06, 8.587, 3.539], [10.495, 8.877, 1.46], [9.683, 4.291, 2.528], [7.047, 0.104, 4.261], [4.552, 1.51, 0.643], [10.348, 0.76, 1.735], [4.786, 2.468, 8.699], [9.93, 6.806, 4.971], [1.804, 7.114, 4.483], [8.045, 9.442, 6.032], [2.511, 1.09, 7.195], [3.046, 5.502, 0.45], [8.099, 1.897, 2.42], [1.115, 1.379, 9.412], [1.111, 9.389, 8.398], [1.421, 6.607, 9.356], [7.054, 2.755, 4.693], [5.722, 10.561, 7.608], [2.34, 2.333, 5.043]], "P": [[4.257, 1.903, 2.131], [3.065, 1.211, 5.738], [1.153, 9.248, 1.318], [9.667, 5.472, 1.601], [8.068, 9.741, 4.549]], "Si": [[7.05, 1.64, 3.564], [0.641, 6.31, 5.265], [5.926, 6.239, 2.859], [4.55, 6.907, 7.282]]}}, "run_times": ["melt and quench on the learned potential PET-MAD-S 1.6 (with VASP's single points, to correct its pressure), 6 runs (97 to 103 atoms): 6,734 to 9,221 s each on 4 vCPUs (AMD EPYC).", "r²SCAN+rVV10 relaxation in VASP, 6 runs (97 to 103 atoms): 268 to 539 s each on 16 vCPUs (AMD EPYC).", "r²SCAN response to a field in VASP, 4 runs (97 to 103 atoms): 536 to 1,740 s each on 16 vCPUs (AMD EPYC, Intel Xeon).", "r²SCAN+rVV10 force constants in VASP, 4 runs (97 to 103 atoms): 376 to 619 s each on 16 vCPUs (AMD EPYC, Intel Xeon).", "r²SCAN+rVV10 elastic constants in VASP, 6 runs (97 to 103 atoms): 631 to 870 s each on 16 vCPUs (AMD EPYC, Intel Xeon).", "HSE06 levels in VASP, 4 runs (97 to 103 atoms): 114 to 129 s each on 16 vCPUs (AMD EPYC, Intel Xeon).", "r²SCAN optical spectrum in VASP, 4 runs (97 to 103 atoms): 539 to 1,011 s each on 16 vCPUs (AMD EPYC)."]}